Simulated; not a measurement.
{"formula": "Hf2PtAl3", "space_group": "P6_3/mmc", "property": "altermagnetism and spin splitting", "method": {"name": "r²SCAN", "program": "dft", "known_error": "Its classing of a given order agreed with a second analysis for all 137 antiferromagnets in our tests, so it is as sure as the calculated order and structure."}, "notes": ["The values leave out spin–orbit coupling."], "caution": "The crystal's structure or ground state is in some doubt; see the notes after the results.", "values": {"is_altermagnet": false, "largest_spin_moment_within_a_sphere_μB": 0.2}, "structure": {"cell": {"a": 5.272, "c": 8.36}, "sites": [["Hf", "4f", "1/3", "2/3", 0.0681], ["Pt", "2a", 0, 0, 0], ["Al", "6h", 0.8304, 0.6608, 0.25]], "relaxed_in": "r²SCAN", "starting_structure": "a calculated one from the Alexandria database"}, "ground_state": {"method": "r²SCAN", "program": "dft", "energy_above_hull_meV_per_atom": 8, "magnetic_order": "antiferromagnetic"}, "notes_on_the_results": {"notes": ["In the calculated order, spins are opposed in all of the Hf–Hf pairs at 3.04 Å and in 1/3 at 3.25 Å. The real crystal's pattern can be another.", "It isn't an altermagnet, since a translation takes one spin's atoms to the other's, which makes the two spins' bands the same at every k-point. None of the orders that were searched is one.", "The remaining notes are on the crystal's structure and ground state.", "The crystal lies 8 meV per atom above another structure of this formula, one from our own calculations in space group Ama2.", "DFT often gives a metal weak moments that the real one lacks, so this one's may not be real."]}}